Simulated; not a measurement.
{"formula": "Zr2MoCo", "space_group": "P4/mmm", "property": "altermagnetism and spin splitting", "method": {"name": "r²SCAN", "program": "dft", "known_error": "Its classing of a given order agreed with a second analysis for all 137 antiferromagnets in our tests, so it is as sure as the calculated order and structure."}, "notes": ["The remaining notes are on the crystal's structure and ground state.", "r²SCAN puts the magnetic metals Cr, Fe and Co too low in energy beside many of their compounds, so one that has been made can seem unstable, most of all where that element is among its competing phases.", "r²SCAN can give a metal moments that are too large, or that the real one lacks, and can choose the wrong order."], "structure": {"cell": {"a": 3.286, "c": 6.511}, "sites": [["Zr", "2g", 0, 0, 0.2537], ["Mo", "1c", 0.5, 0.5, 0], ["Co", "1d", 0.5, 0.5, 0.5]], "relaxed_in": "r²SCAN", "starting_structure": "a calculated one from the Alexandria database"}, "values": {"is_altermagnet": false, "largest_spin_moment_within_a_sphere_μB": 1.39}, "ground_state": {"method": "r²SCAN", "program": "dft", "energy_above_hull_meV_per_atom": 92, "magnetic_order": "antiferromagnetic"}, "notes_on_the_results": {"notes": ["In the calculated order, spins are parallel out to 4.65 Å, and opposed in all of the Co–Co pairs at 6.51 Å and in none at 6.57 Å. The real crystal's pattern can be another.", "It isn't an altermagnet, since a translation takes one spin's atoms to the other's, which makes the two spins' bands the same at every k-point. None of the orders that were searched is one."]}}